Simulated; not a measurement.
{"formula": "CrO2", "space_group": "P4_2/mnm", "property": "sound speeds, the Debye temperature, and rough estimates of the thermal conductivity", "method": {"name": "Christoffel's equation for sound, starting from the crystal as relaxed in vdW-DF-cx", "program": "VASP 6.6.1", "run_in": "vdW-DF-cx", "by_quantity": ["Debye temperature, longitudinal speed of sound, transverse speed of sound: vdW-DF-cx, from the elastic constants"], "in_general": "The elastic constants, from strained cells in the ground state's own method, give the speeds and the Debye temperature. Cahill's model gives the conductivity of a glass, and Slack's formula a rough one for the crystal, with no scattering calculated and the anharmonicity guessed from Poisson's ratio. In our test on 51 measured crystals, with r²SCAN's elastic constants, Slack's was typically off by a factor of 2.6, either way. The ground state's own program gives the stresses. Our own scripts fit the elastic constants to them, and apply the published formulas.", "caveats": ["The ground state's runs didn't search the filling of the open d or f shell, so a state of lower energy, perhaps with a gap, may have been missed."]}, "values": {"longitudinal_sound_speed_of_a_polycrystal_in_km/s": 9.01, "shear_sound_speed_of_a_polycrystal_in_km/s": 4.8, "Debye_mean_of_the_sound_speeds_in_km/s": 5.25, "highest_sound_speed_in_any_direction_in_km/s": 10.12, "lowest_sound_speed_in_any_direction_in_km/s": 2.65, "acoustic_impedance_of_a_polycrystal_in_MRayl": 44.8, "Debye_temperature_from_the_elastic_constants_in_K": 741, "least_lattice_thermal_conductivity_at_300_K_by_Cahill's_model_in_W/(m_K)": 1.59, "lattice_thermal_conductivity_at_300_K_by_Slack's_formula_in_W/(m_K)": null}, "structure": {"cell": {"a": 4.402, "c": 2.899}, "sites": [["Cr", "2a", 0, 0, 0], ["O", "4f", 0.3031, 0.3031, 0]], "relaxed_in": "vdW-DF-cx", "starting_structure": "a measured one from the Crystallography Open Database"}, "notes_on_the_results": {"notes": ["Sound, from the elastic constants by VASP's vdW-DF-cx: in a polycrystal 9.01 km/s lengthwise and 4.80 in shear, from a bulk modulus of 251 GPa, a shear modulus of 114 GPa and a density of 4.97 g/cm³. Its acoustic impedance is 44.8 MRayl.", "The three waves' speeds in km/s are 7.84, 6.93 and 5.29 along a; 9.93, 5.29 and 5.29 along c. Over all directions they range from 2.65 to 10.12.", "Debye temperature: 741 K, from a mean speed of 5.25 km/s, which is over the single crystal's directions and weights the slowest waves most.", "Cahill's model gives 1.59 W/(m K) at 300 K for the conductivity that its lattice would have as a glass, which is roughly the least that it could have.", "In vdW-DF-cx it is a metal, whose electrons carry and scatter heat, so Slack's estimate is left out."]}, "run_times": {"this_calculation": ["The learned potential PET-OMat, finite-difference Hessian to precondition DFT's relaxation, 5 runs (6 atoms): 10 to 11 s each on 4 vCPUs (AMD EPYC), summing to 52 s.", "VASP, vdW-DF-cx relaxation in a fixed cell for the elastic constants, 5 runs (6 atoms, 5,175 k-points, spin-polarised): from 6.2 min (2 steps) to 75 min (4 steps) on 16 vCPUs, summing to 3.4 h.", "Together these used 54 vCPU-hours."]}}